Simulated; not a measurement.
{"formula": "CsNaAgBr3", "space_group": "P2_1/m", "property": "band gap", "method": {"name": "HSE06, without phonons or spin–orbit coupling, but for the values that name the coupling", "program": "dft", "known_error": "In our tests on 80 compounds of Cu or Ag, HSE06 missed the measured gap by 0.35 eV on average, and was usually too narrow."}, "values": {"band_gap_eV": 3.73, "gap_type": "direct", "valence_top_at": "Γ", "conduction_bottom_at": "Γ", "least_direct_gap_eV": 3.73, "band_gap_with_spin_orbit_eV": 3.64}, "structure": {"cell": {"a": 9.264, "b": 4.419, "c": 10.129, "beta": 108.96}, "sites": [["Cs", "2e", 0.2187, 0.25, 0.2434], ["Na", "2e", 0.6618, 0.25, 0.1304], ["Ag", "2e", 0.0823, 0.25, 0.5943], ["Br", "2e", 0.1097, 0.25, 0.8638], ["Br", "2e", 0.5259, 0.25, 0.8322], ["Br", "2e", 0.7699, 0.25, 0.459]], "relaxed_in": "r²SCAN+rVV10", "starting_structure": "a calculated one from the Alexandria database"}, "ground_state": {"method": "r²SCAN+rVV10", "program": "dft", "energy_above_hull_meV_per_atom": 35, "band_gap_eV": 2.89, "magnetic_order": "none"}, "notes_on_the_results": {"notes": ["The gap with spin–orbit coupling is HSE06's, less the 0.09 eV that the coupling takes from the gap in r²SCAN on this structure."]}, "run_times": {"this_property": ["HSE06 single point with band energies (12 atoms, 30 k-points, bands at 6 k-points): 17 s on 16 vCPUs (AMD EPYC).", "r²SCAN single point, 2 runs (12 atoms): 7 s (30 k-points) and 12 s (100 k-points) on 4 vCPUs (AMD EPYC).", "r²SCAN single point with band energies (12 atoms, 30 k-points, bands at 68 k-points): 9 s on 16 vCPUs (Intel Xeon).", "r²SCAN single point with band energies (12 atoms, 30 k-points, bands at 5 k-points): 7 s on 4 vCPUs (AMD EPYC).", "r²SCAN+SOC single point with band energies (12 atoms, 30 k-points, with a search for the band edges over many further k-points): 30 s on 16 vCPUs (Intel Xeon).", "Together these used 17 vCPU-minutes.", "Of these, the runs added for a study of the band edges with spin–orbit coupling (methods run: r²SCAN, r²SCAN+SOC) used 12 vCPU-minutes.", "A calculation may also rest on runs that weren't added for it."]}}